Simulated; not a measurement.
{"series": "Defects on a site of C in rock-salt TaC", "what_changes": "the guest", "about": "These values are gathered from the members' own records, and the series may have further members that aren't given here. A pair of members is compared in the methods that have both. The methods disagree on it if two put it in opposite orders, each by more than any stated margin, and it's otherwise too close to tell if one is within that margin. Signs are counted likewise. A percentage is null where the mean size is within the margin. Agreement between methods doesn't show that they're right.", "quantities": [{"quantity": "the relaxation volume, in Å³", "methods_and_checks": ["Plane-wave PAW DFT, from supercells' stresses, with each method on its own lattice. On about 4×4×4 k-points the main method (PBEsol, or RPBE in Fe, Co and Ni) missed 63 measured volumes of solutes and vacancies in elemental metals by just over 25% of their mean size on average, with every clear sign right, which narrowly fails a mark that was set beforehand. It was worst in iron and for both vacancies that were checked, whose contractions came out about twice the measured ones. No compound was checked. The series' departures from straight lines depend on the k-mesh, and are unsure."], "members": [{"member": "B on a site of C", "PBEsol": 1.7, "r²SCAN": 1.8, "RPBE": 1.9}, {"member": "Cl on a site of C", "PBEsol": 11.1, "r²SCAN": 12.1, "RPBE": 12.7}, {"member": "F on a site of C", "PBEsol": 4.9, "r²SCAN": 5.3, "RPBE": 6.0}, {"member": "N on a site of C", "PBEsol": -0.6, "r²SCAN": -0.5, "RPBE": -0.4}, {"member": "O on a site of C", "PBEsol": 1.3, "r²SCAN": 1.5, "RPBE": 2.0}, {"member": "Si on a site of C", "PBEsol": 10.7, "r²SCAN": 11.0, "RPBE": 11.5}, {"member": "a vacancy of C", "PBEsol": -1.5, "r²SCAN": -1.6, "RPBE": -1.4}], "agreement": {"margin": 0.7, "all methods": {"on_each_member's_sign": {"agree": 6, "disagree": 0, "too_close_to_tell": 1}, "on_each_pair's_order": {"agree": 19, "disagree": 0, "too_close_to_tell": 2}}, "r²SCAN against PBEsol": {"on_each_member's_sign": {"agree": 6, "disagree": 0, "too_close_to_tell": 1}, "on_each_pair's_order": {"agree": 19, "disagree": 0, "too_close_to_tell": 2}, "mean_difference": 0.286, "mean_absolute_difference_as_percent_of_the_mean_size": 6.9, "mean_absolute_difference_in_changes_between_members_as_percent_of_their_mean_size": 6.4}, "RPBE against PBEsol": {"on_each_member's_sign": {"agree": 6, "disagree": 0, "too_close_to_tell": 1}, "on_each_pair's_order": {"agree": 19, "disagree": 0, "too_close_to_tell": 2}, "mean_difference": 0.671, "mean_absolute_difference_as_percent_of_the_mean_size": 14.8, "mean_absolute_difference_in_changes_between_members_as_percent_of_their_mean_size": 10.8}}}]}